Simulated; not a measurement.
{"formula": "Cs2SnI2Cl2", "space_group": "I4/mmm", "property": "band gap under pressure", "method": {"name": "r²SCAN+rVV10, from cells of slightly less and more volume with the shape and atoms relaxed, at 0 K", "program": "dft", "known_error": "In our tests of r²SCAN on nine mostly stiff crystals without moments, the gap's dE/d ln V was on average 1.0 eV from the measured one and its dE/dP 7 meV per GPa, though a soft crystal's error per GPa can be many times that."}, "notes": ["The slopes leave out spin–orbit coupling, which can change them.", "The remaining notes are on the crystal's structure and ground state.", "The gap of a halide in r²SCAN+rVV10 is typically 25 to 35% too narrow, by our tests.", "With spin–orbit coupling a gap in r²SCAN+rVV10 is usually too narrow, so it needn't be nearer the real one than the gap without."], "structure": {"cell": {"a": 5.555, "c": 18.804}, "sites": [["Cs", "4e", 0, 0, 0.3711], ["Sn", "2a", 0, 0, 0], ["I", "4e", 0, 0, 0.1681], ["Cl", "4c", 0, 0.5, 0]], "relaxed_in": "r²SCAN+rVV10", "starting_structure": "a calculated one from the Open Quantum Materials Database"}, "values": {"gap_slope_with_pressure_meV_per_GPa": -167, "gap_slope_with_log_volume_eV": 2.9, "least_direct_gap_slope_with_log_volume_eV": 2.9, "hydrostatic_bulk_modulus_GPa": 17.4}, "ground_state": {"method": "r²SCAN+rVV10", "program": "dft", "energy_above_hull_meV_per_atom": 0, "band_gap_eV": 1.63, "band_gap_with_spin_orbit_eV": 1.46, "magnetic_order": "none"}, "notes_on_the_results": {"notes": ["With 2% less and more volume (steps of 0.02 in ln V), and the shape and atoms relaxed, the pressure changes by +0.37 and −0.33 GPa, which is a bulk modulus of 17.4 GPa. Each 1% of volume changes a by 0.28% and c by 0.44%.", "The r²SCAN+rVV10 gap changes by −60 meV when squeezed and by +56 meV when stretched, so dE/d ln V is 2.90 eV and dE/dP is −166.6 meV per GPa.", "The gap stays direct, so the least direct gap has nearly the same slope."]}, "run_times": {"this_property": ["r²SCAN+rVV10 relaxation in a fixed cell, 5 runs (7 atoms, 147 k-points): from 7 s (1 step) to 16 s (4 steps) on 16 vCPUs, summing to 50 s.", "r²SCAN+rVV10 single point with band energies, 3 runs (7 atoms, 32 k-points, bands at 22 k-points): 9 to 10 s each on 4 vCPUs (AMD EPYC), summing to 28 s.", "Together these used 15 vCPU-minutes."]}}